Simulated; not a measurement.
{"series": "on α-cristobalite SiO₂(101) with 4.9 single silanols per nm²: SiMeCl₃ binds at O–H and loses Cl as HCl, with or without a helper, whose own adsorption counts in energies from the gas", "what_changes": "the helping molecule", "about": "These values are gathered from the members' own records, and the series may have further members that aren't given here. A pair of members is compared in the methods that have both. The methods disagree on it if two put it in opposite orders, each by more than any stated margin, and it's otherwise too close to tell if one is within that margin. Signs are counted likewise. A percentage is null where the mean size is within the margin. Agreement between methods doesn't show that they're right.", "quantities": [{"quantity": "the barrier from the lowest earlier minimum on the surface to the saddle, in eV"}, {"quantity": "the largest rise on the whole way from the reactants to the products, any desorption included, in eV", "methods_and_checks": ["Plane-wave PAW DFT on slabs in VASP 6.6.1, with no zero-point terms. A learned potential proposed the structures, r²SCAN+rVV10 converged them, and any other method is a single point on those. This sort of step missed our check against measurements. Against 4 measured apparent activation energies, of silanes with silica's OH and of water with Al–CH₃, with zero-point terms added, r²SCAN+rVV10 was off by 0.27 eV on average (31% of their mean size), and too low in 2. On the same structures the error was 0.26 eV (30%) in HSE06-D3(BJ), 0.28 eV (33%) in rev-vdW-DF2, 0.48 eV (56%) in RPBE. Of 5 differences over 0.3 eV between those cases, r²SCAN+rVV10 had the right sign in 3, and was off by 0.45 eV (55%) on average. One reference was measured in supercritical CO₂, and one is our slope through two measured rates. No barrier of a metal precursor, or on a nitride, was checked. As a rough test of energies, one molecule's ligand exchanges in r²SCAN+rVV10 released this share of a whole cycle's measured heat, which includes the film's condensation: 72% for Al₂O₃. These checks, and any counts of repeated searches, are from calculations in our DFT code, another code. On our DFT code's structures for 81 cases, VASP's barriers and energies differed from that code's by a mean 0.016 eV in r²SCAN+rVV10 (1.4% of their mean size), by 0.009 eV or less in HSE06-D3(BJ) and RPBE (under 1%), and by 0.031 eV in rev-vdW-DF2 (3%). In the 38 quickest of 64 cases that were repeated whole, r²SCAN+rVV10's values differed by a median 0.013 eV (1%). But three of those searches ended with another path or site, and had values up to fourfold, or 1.5 eV, apart. RPBE has no dispersion term, so can put a state that dispersion binds, as it does a large adsorbed molecule, far too high. The methods' agreement is therefore also counted without it. A value “on a cluster” is a hybrid's on the slab, corrected to the named method on a cluster that is cut from it, and so isn't independent of that hybrid's."], "members": [{"member": "none", "r²SCAN+rVV10": 0.83, "CCSD(T) on a cluster": 0.93, "HSE06-D3(BJ)": 0.87, "rev-vdW-DF2": 0.81, "RPBE": 1.31, "ωB97M-V on a cluster": 0.84}, {"member": "one H₂O from the gas, which passes the proton on", "note": "Its value was withheld."}, {"member": "one MeNH₂ from the gas, which leaves bound to the hydrogen halide", "r²SCAN+rVV10": 1.23, "CCSD(T) on a cluster": 1.23, "HSE06-D3(BJ)": 1.17, "rev-vdW-DF2": 1.12, "RPBE": 0.95, "ωB97M-V on a cluster": 1.29}, {"member": "one NH₃ from the gas, which leaves bound to the hydrogen halide", "r²SCAN+rVV10": 1.28, "CCSD(T) on a cluster": 1.23, "HSE06-D3(BJ)": 1.24, "rev-vdW-DF2": 1.17, "RPBE": 0.79, "ωB97M-V on a cluster": 1.31}, {"member": "one NMe₃ from the gas, which leaves bound to the hydrogen halide", "note": "Other bonds changed too, so its value isn't this step's."}, {"member": "one pyridine from the gas, which leaves bound to the hydrogen halide", "r²SCAN+rVV10": 1.44, "HSE06-D3(BJ)": 1.45, "rev-vdW-DF2": 1.33, "RPBE": 0.88, "ωB97M-V on a cluster": 1.54}], "agreement": {"margin": 0.03, "all methods but CCSD(T) on a cluster and RPBE and ωB97M-V on a cluster": {"on_each_member's_sign": {"agree": 4, "disagree": 0}, "on_each_pair's_order": {"agree": 6, "disagree": 0}}, "all methods": {"on_each_member's_sign": {"agree": 4, "disagree": 0}, "on_each_pair's_order": {"agree": 1, "disagree": 5}}, "HSE06-D3(BJ) against r²SCAN+rVV10": {"on_each_member's_sign": {"agree": 4, "disagree": 0}, "on_each_pair's_order": {"agree": 6, "disagree": 0}, "mean_difference": -0.0125, "mean_absolute_difference_as_percent_of_the_mean_size": 3.1, "mean_absolute_difference_in_changes_between_members_as_percent_of_their_mean_size": 18.6}, "rev-vdW-DF2 against r²SCAN+rVV10": {"on_each_member's_sign": {"agree": 4, "disagree": 0}, "on_each_pair's_order": {"agree": 6, "disagree": 0}, "mean_difference": -0.0875, "mean_absolute_difference_as_percent_of_the_mean_size": 7.3, "mean_absolute_difference_in_changes_between_members_as_percent_of_their_mean_size": 14.4}, "RPBE against r²SCAN+rVV10": {"on_each_member's_sign": {"agree": 4, "disagree": 0}, "on_each_pair's_order": {"agree": 1, "disagree": 5}, "mean_difference": -0.212, "mean_absolute_difference_as_percent_of_the_mean_size": 37.9, "mean_absolute_difference_in_changes_between_members_as_percent_of_their_mean_size": 177.1}, "ωB97M-V on a cluster against r²SCAN+rVV10": {"on_each_member's_sign": {"agree": 4, "disagree": 0}, "on_each_pair's_order": {"agree": 5, "disagree": 0, "too_close_to_tell": 1}, "mean_difference": 0.05, "mean_absolute_difference_as_percent_of_the_mean_size": 4.2, "mean_absolute_difference_in_changes_between_members_as_percent_of_their_mean_size": 16.0}, "CCSD(T) on a cluster against r²SCAN+rVV10": {"on_each_member's_sign": {"agree": 3, "disagree": 0}, "on_each_pair's_order": {"agree": 2, "disagree": 0, "too_close_to_tell": 1}, "mean_difference": 0.0167, "mean_absolute_difference_as_percent_of_the_mean_size": 4.5, "mean_absolute_difference_in_changes_between_members_as_percent_of_their_mean_size": 33.3}}}, {"quantity": "the saddle's energy from the gas, in eV"}, {"quantity": "the adsorption energy, in eV", "methods_and_checks": ["Plane-wave PAW DFT on slabs in VASP 6.6.1, with no zero-point terms. A learned potential proposed the structures, r²SCAN+rVV10 converged them, and any other method is a single point on those. This sort of step missed our check against measurements. Against 4 measured apparent activation energies, of silanes with silica's OH and of water with Al–CH₃, with zero-point terms added, r²SCAN+rVV10 was off by 0.27 eV on average (31% of their mean size), and too low in 2. On the same structures the error was 0.26 eV (30%) in HSE06-D3(BJ), 0.28 eV (33%) in rev-vdW-DF2, 0.48 eV (56%) in RPBE. Of 5 differences over 0.3 eV between those cases, r²SCAN+rVV10 had the right sign in 3, and was off by 0.45 eV (55%) on average. One reference was measured in supercritical CO₂, and one is our slope through two measured rates. No barrier of a metal precursor, or on a nitride, was checked. As a rough test of energies, one molecule's ligand exchanges in r²SCAN+rVV10 released this share of a whole cycle's measured heat, which includes the film's condensation: 72% for Al₂O₃. These checks, and any counts of repeated searches, are from calculations in our DFT code, another code. On our DFT code's structures for 81 cases, VASP's barriers and energies differed from that code's by a mean 0.016 eV in r²SCAN+rVV10 (1.4% of their mean size), by 0.009 eV or less in HSE06-D3(BJ) and RPBE (under 1%), and by 0.031 eV in rev-vdW-DF2 (3%). In the 38 quickest of 64 cases that were repeated whole, r²SCAN+rVV10's values differed by a median 0.013 eV (1%). But three of those searches ended with another path or site, and had values up to fourfold, or 1.5 eV, apart. RPBE has no dispersion term, so can put a state that dispersion binds, as it does a large adsorbed molecule, far too high. The methods' agreement is therefore also counted without it. A value “on a cluster” is a hybrid's on the slab, corrected to the named method on a cluster that is cut from it, and so isn't independent of that hybrid's."], "members": [{"member": "none", "r²SCAN+rVV10": -0.5, "CCSD(T) on a cluster": -0.57, "HSE06-D3(BJ)": -0.59, "rev-vdW-DF2": -0.45, "RPBE": 0.15, "ωB97M-V on a cluster": -0.58}, {"member": "one H₂O from the gas, which passes the proton on", "note": "Its own record lists a doubt.", "r²SCAN+rVV10": -1.28, "CCSD(T) on a cluster": -1.27, "HSE06-D3(BJ)": -1.31, "rev-vdW-DF2": -1.19, "RPBE": -0.24, "ωB97M-V on a cluster": -1.28}, {"member": "one MeNH₂ from the gas, which leaves bound to the hydrogen halide", "r²SCAN+rVV10": -1.39, "CCSD(T) on a cluster": -1.31, "HSE06-D3(BJ)": -1.43, "rev-vdW-DF2": -1.34, "RPBE": -0.23, "ωB97M-V on a cluster": -1.32}, {"member": "one NH₃ from the gas, which leaves bound to the hydrogen halide", "r²SCAN+rVV10": -1.25, "CCSD(T) on a cluster": -1.17, "HSE06-D3(BJ)": -1.3, "rev-vdW-DF2": -1.2, "RPBE": -0.24, "ωB97M-V on a cluster": -1.2}, {"member": "one NMe₃ from the gas, which leaves bound to the hydrogen halide", "note": "Its own record lists a doubt.", "r²SCAN+rVV10": -1.4, "HSE06-D3(BJ)": -1.48, "rev-vdW-DF2": -1.36, "RPBE": -0.15, "ωB97M-V on a cluster": -1.39}, {"member": "one pyridine from the gas, which leaves bound to the hydrogen halide", "r²SCAN+rVV10": -1.42, "HSE06-D3(BJ)": -1.5, "rev-vdW-DF2": -1.36, "RPBE": 0.01, "ωB97M-V on a cluster": -1.39}], "agreement": {"margin": 0.03, "all methods but CCSD(T) on a cluster and RPBE and ωB97M-V on a cluster": {"on_each_member's_sign": {"agree": 6, "disagree": 0}, "on_each_pair's_order": {"agree": 11, "disagree": 0, "too_close_to_tell": 4}}, "all methods": {"on_each_member's_sign": {"agree": 4, "disagree": 1, "too_close_to_tell": 1}, "on_each_pair's_order": {"agree": 5, "disagree": 6, "too_close_to_tell": 4}}, "HSE06-D3(BJ) against r²SCAN+rVV10": {"on_each_member's_sign": {"agree": 6, "disagree": 0}, "on_each_pair's_order": {"agree": 11, "disagree": 0, "too_close_to_tell": 4}, "mean_difference": -0.0617, "mean_absolute_difference_as_percent_of_the_mean_size": 5.1, "mean_absolute_difference_in_changes_between_members_as_percent_of_their_mean_size": 8.7}, "rev-vdW-DF2 against r²SCAN+rVV10": {"on_each_member's_sign": {"agree": 6, "disagree": 0}, "on_each_pair's_order": {"agree": 11, "disagree": 0, "too_close_to_tell": 4}, "mean_difference": 0.0567, "mean_absolute_difference_as_percent_of_the_mean_size": 4.7, "mean_absolute_difference_in_changes_between_members_as_percent_of_their_mean_size": 5.4}, "RPBE against r²SCAN+rVV10": {"on_each_member's_sign": {"agree": 4, "disagree": 1, "too_close_to_tell": 1}, "on_each_pair's_order": {"agree": 5, "disagree": 4, "too_close_to_tell": 6}, "mean_difference": 1.09, "mean_absolute_difference_as_percent_of_the_mean_size": 90.3, "mean_absolute_difference_in_changes_between_members_as_percent_of_their_mean_size": 91.9}, "ωB97M-V on a cluster against r²SCAN+rVV10": {"on_each_member's_sign": {"agree": 6, "disagree": 0}, "on_each_pair's_order": {"agree": 11, "disagree": 0, "too_close_to_tell": 4}, "mean_difference": 0.0133, "mean_absolute_difference_as_percent_of_the_mean_size": 3.3, "mean_absolute_difference_in_changes_between_members_as_percent_of_their_mean_size": 17.8}, "CCSD(T) on a cluster against r²SCAN+rVV10": {"on_each_member's_sign": {"agree": 4, "disagree": 0}, "on_each_pair's_order": {"agree": 5, "disagree": 0, "too_close_to_tell": 1}, "mean_difference": 0.025, "mean_absolute_difference_as_percent_of_the_mean_size": 5.4, "mean_absolute_difference_in_changes_between_members_as_percent_of_their_mean_size": 19.3}}}, {"quantity": "the reaction energy, in eV", "methods_and_checks": ["Plane-wave PAW DFT on slabs in VASP 6.6.1, with no zero-point terms. A learned potential proposed the structures, r²SCAN+rVV10 converged them, and any other method is a single point on those. This sort of step missed our check against measurements. Against 4 measured apparent activation energies, of silanes with silica's OH and of water with Al–CH₃, with zero-point terms added, r²SCAN+rVV10 was off by 0.27 eV on average (31% of their mean size), and too low in 2. On the same structures the error was 0.26 eV (30%) in HSE06-D3(BJ), 0.28 eV (33%) in rev-vdW-DF2, 0.48 eV (56%) in RPBE. Of 5 differences over 0.3 eV between those cases, r²SCAN+rVV10 had the right sign in 3, and was off by 0.45 eV (55%) on average. One reference was measured in supercritical CO₂, and one is our slope through two measured rates. No barrier of a metal precursor, or on a nitride, was checked. As a rough test of energies, one molecule's ligand exchanges in r²SCAN+rVV10 released this share of a whole cycle's measured heat, which includes the film's condensation: 72% for Al₂O₃. These checks, and any counts of repeated searches, are from calculations in our DFT code, another code. On our DFT code's structures for 81 cases, VASP's barriers and energies differed from that code's by a mean 0.016 eV in r²SCAN+rVV10 (1.4% of their mean size), by 0.009 eV or less in HSE06-D3(BJ) and RPBE (under 1%), and by 0.031 eV in rev-vdW-DF2 (3%). In the 38 quickest of 64 cases that were repeated whole, r²SCAN+rVV10's values differed by a median 0.013 eV (1%). But three of those searches ended with another path or site, and had values up to fourfold, or 1.5 eV, apart. RPBE has no dispersion term, so can put a state that dispersion binds, as it does a large adsorbed molecule, far too high. The methods' agreement is therefore also counted without it. A value “on a cluster” is a hybrid's on the slab, corrected to the named method on a cluster that is cut from it, and so isn't independent of that hybrid's."], "members": [{"member": "none", "r²SCAN+rVV10": -0.53, "HSE06-D3(BJ)": -0.64, "rev-vdW-DF2": -0.47, "RPBE": -0.07}, {"member": "one H₂O from the gas, which passes the proton on", "note": "Its own record lists a doubt.", "r²SCAN+rVV10": -0.49, "CCSD(T) on a cluster": -0.66, "HSE06-D3(BJ)": -0.56, "rev-vdW-DF2": -0.43, "RPBE": -0.09, "ωB97M-V on a cluster": -0.61}, {"member": "one MeNH₂ from the gas, which leaves bound to the hydrogen halide", "r²SCAN+rVV10": -1.14, "HSE06-D3(BJ)": -1.2, "rev-vdW-DF2": -1.04, "RPBE": -0.48}, {"member": "one NH₃ from the gas, which leaves bound to the hydrogen halide", "r²SCAN+rVV10": -1.01, "HSE06-D3(BJ)": -1.09, "rev-vdW-DF2": -0.92, "RPBE": -0.42}, {"member": "one NMe₃ from the gas, which leaves bound to the hydrogen halide", "note": "Its own record lists a doubt.", "r²SCAN+rVV10": -1.31, "HSE06-D3(BJ)": -1.36, "rev-vdW-DF2": -1.19, "RPBE": -0.56}, {"member": "one pyridine from the gas, which leaves bound to the hydrogen halide", "r²SCAN+rVV10": -1.06, "HSE06-D3(BJ)": -1.14, "rev-vdW-DF2": -0.98, "RPBE": -0.42}], "agreement": {"margin": 0.03, "all methods but RPBE and CCSD(T) on a cluster and ωB97M-V on a cluster": {"on_each_member's_sign": {"agree": 6, "disagree": 0}, "on_each_pair's_order": {"agree": 15, "disagree": 0}}, "all methods": {"on_each_member's_sign": {"agree": 6, "disagree": 0}, "on_each_pair's_order": {"agree": 13, "disagree": 0, "too_close_to_tell": 2}}, "HSE06-D3(BJ) against r²SCAN+rVV10": {"on_each_member's_sign": {"agree": 6, "disagree": 0}, "on_each_pair's_order": {"agree": 15, "disagree": 0}, "mean_difference": -0.075, "mean_absolute_difference_as_percent_of_the_mean_size": 8.1, "mean_absolute_difference_in_changes_between_members_as_percent_of_their_mean_size": 6.2}, "rev-vdW-DF2 against r²SCAN+rVV10": {"on_each_member's_sign": {"agree": 6, "disagree": 0}, "on_each_pair's_order": {"agree": 15, "disagree": 0}, "mean_difference": 0.085, "mean_absolute_difference_as_percent_of_the_mean_size": 9.2, "mean_absolute_difference_in_changes_between_members_as_percent_of_their_mean_size": 7.2}, "RPBE against r²SCAN+rVV10": {"on_each_member's_sign": {"agree": 6, "disagree": 0}, "on_each_pair's_order": {"agree": 13, "disagree": 0, "too_close_to_tell": 2}, "mean_difference": 0.583, "mean_absolute_difference_as_percent_of_the_mean_size": 63.2, "mean_absolute_difference_in_changes_between_members_as_percent_of_their_mean_size": 40.1}}}]}